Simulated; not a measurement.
{"what": "The least recoil energy that knocks SiCl₃ off a surface, as in sputtering and in the ion step of plasma atomic layer etching", "surface": "bare Si(100), with buckled dimers (p(2×2)), then modified (added Cl: 16 in the cell, or 13.5 per nm²)", "kick": "It's given to the group SiCl₃, led by its Si, along the outward normal. All its atoms get the same velocity, whereas a real collision usually hits one. Of a recoil of the Si alone, only 21% would be the motion of the group as a whole, so its threshold could be quite different.", "series": "Other records change the material, its ending, the modifier, its coverage, the kicked atoms or the angle.", "method": "Born–Oppenheimer molecular dynamics in plane-wave PAW DFT, with r²SCAN in VASP, a cutoff of 400 eV and no dipole correction. It has a shifted 2×2 mesh, Gaussian smearing of 0.08 eV, whose free energy it follows, and the PAW files Cl, H and Si.", "search": "The kicked atoms are given one common velocity, and the rest start still, at 0 K. Velocity Verlet moves them on VASP's forces, with no thermostat and a time step that keeps each move under about 0.1 Å. As bonds stretch, the electrons are solved again from spin-polarised starts, and a lower state is taken. A trial near the threshold then goes back to about where that state became the lower. The energy that it still gains is added to the outward motion of the kicked atoms and their ligands. A trial ends once the leading atom has turned back, or has come clear, with whatever it carries, by 2.5 Å more than the covalent radii's sum and at least 4 Å, or by 0.8 Å less once it's over the whole slab and pulled by under 0.2 eV/Å. One that does neither in 1.6 ps or 700 steps, or that nears the slab's next image, counts as not leaving. One that is clear counts as leaving if it has energy to spare. That is its kinetic energy along the normal, less the binding that remains and the numerical drift of the total energy, of which a hot molecule, or one with atoms that weren't kicked, is charged only its rise's share. The binding comes from the slab and the fragment calculated apart, each neutral and as it stands. Kicks are tried until one that takes it off and one that doesn't lie within 6%. That assumes that a stronger kick never does less, which can fail where the atom runs into others or can take them with it. Where that seemed likely, a weaker kick was tried too.", "limits": "This is one site and one direction, and counts only the first flight. What leaves is taken to be neutral, and the electrons stay in their lowest state that was found. Their total spin is free to change, which a real flight may be too quick for, and would then cost more. There are no vibrations, which would spread the threshold, and no spin–orbit coupling, which would lower it for a heavy open-shell atom. It isn't the ion energy at which sputtering begins, since an ion passes on only part of its energy, and that has to be turned outwards.", "check_against_measurements": "Three thresholds in r²SCAN were checked against electron-beam damage. A threshold's largest part is the energy to free an atom, which was checked by 24 elements' cohesive energies, without zero-point or spin–orbit terms. In r²SCAN those are a mean of 0.36 eV (6%) off, and the differences between elements 0.51 eV (25%), of which 94% have the right sign. The three thresholds meet the marks that were set beforehand, but those differences miss theirs, of 20%, so a comparison between elemental solids is rough. Si's own cohesive energy is 4.67 eV, 0.2% over its sublimation enthalpy at 298 K (CODATA, 1989). Its bonds to other elements weren't checked.", "slab": "Cl₁₆H₁₆Si₅₆, over 118 Å². The slab was cut from the bulk crystal, with 7 atomic layers and an H-capped back. The lowest 2 layers and their H are held. Of the surface before its modification: The p(2×2) buckling stands in for the real face's closely related c(4×2). The modified layer is the lowest, in r²SCAN+rVV10 in our DFT code, of those that learned potentials proposed after 16,588 trial structures. A plasma leaves a layer that is less ordered, and often thicker. Its lattice is r²SCAN+rVV10's, from our DFT code. Its free atoms were relaxed in r²SCAN in VASP, to a largest force of 0.04 eV/Å.", "threshold_in_r²SCAN": {"eV": 3.36, "between_eV": [3.275, 3.445], "found": "as the middle of those two kicks, to within 2.5%", "the_Si_leaves_just_above_it_as": "Si₂Cl₅"}, "the_kicked_atoms": {"about": "In r²SCAN, before the kick. Bonds are judged by distance, up to 1.25 times the covalent radii's sum, but none is counted between a compound's cations, and only one for an H on a non-metal. Bader's charges scatter by about 0.1 e between like atoms, and divide a bond between the host's own atoms unreliably.", "kicked_mass_Da": 134.4, "depth_of_the_Si_under_the_highest_atom_Å": 1.88, "bonds_to_the_rest_Å": {"Si–Si": [2.38]}, "bonds_within_the_group_Å": {"Si–Cl": [2.03, 2.03, 2.04]}, "Bader_charges_e": {"the_kicked_Si": 2.17, "the_whole_group": 0.01, "mean_of_the_atoms_that_hold_it": {"Si": 1.45}}, "the_slab's_gap_on_these_k_points_eV": 1.84}, "frozen_removal_energy": {"about": "The energy to take the kicked atoms far away with every atom frozen, theirs and the slab's, as single points on the r²SCAN structure. The slab and the free atoms are each neutral, and each the lowest that a few starting spins led to. The other methods start from r²SCAN's electronic states, and only rVV10 has long-range dispersion. Nothing relaxes, so it's more than a desorption energy.", "eV": {"r²SCAN": 2.68, "r²SCAN+rVV10": 3.03, "PBEsol": 2.75, "RPBE": 2.05, "HSE06": 2.57}, "the_methods": "agree that it costs energy", "spread_eV": 0.98, "spread_%_of_r²SCAN's": 36.6, "moments_in_r²SCAN_μB": {"free SiCl₃": 1, "the slab that is left": 1.0}}, "trials_in_r²SCAN": [{"kick_eV": 2.815, "outcome": "the Si turned back", "after_fs": 338, "steps_calculated": 87, "highest_rise_of_the_group's_centre_Å": 2.06, "drift_of_the_total_energy_%_of_the_kick": -2.2}, {"kick_eV": 3.114, "outcome": "the Si turned back", "after_fs": 358, "steps_calculated": 92, "highest_rise_of_the_group's_centre_Å": 2.29, "drift_of_the_total_energy_%_of_the_kick": -1.9}, {"kick_eV": 3.275, "outcome": "the Si turned back", "after_fs": 373, "steps_calculated": 96, "highest_rise_of_the_group's_centre_Å": 2.45, "gained_by_changes_of_spin_state_eV": 0.01, "drift_of_the_total_energy_%_of_the_kick": -2.0}, {"kick_eV": 3.445, "outcome": "Si₂Cl₅ leaves", "after_fs": 938, "steps_calculated": 250, "highest_rise_of_the_group's_centre_Å": 4.65, "binding_that_remains_eV": 0.05, "spare_eV": 0.1, "gained_by_changes_of_spin_state_eV": 0.03, "drift_of_the_total_energy_%_of_the_kick": -4.1}, {"kick_eV": 3.634, "outcome": "Si₂Cl₅ leaves", "after_fs": 596, "steps_calculated": 166, "highest_rise_of_the_group's_centre_Å": 4.39, "kinetic_energy_along_the_normal_eV": 0.19, "binding_that_remains_eV": 0.06, "spare_eV": 0.16, "gained_by_changes_of_spin_state_eV": 0.03, "drift_of_the_total_energy_%_of_the_kick": -2.6}, {"kick_eV": 4.048, "outcome": "Si₂Cl₅ leaves", "after_fs": 476, "steps_calculated": 130, "highest_rise_of_the_group's_centre_Å": 4.83, "kinetic_energy_along_the_normal_eV": 0.63, "binding_that_remains_eV": 0.06, "spare_eV": 0.61, "gained_by_changes_of_spin_state_eV": 0.03, "drift_of_the_total_energy_%_of_the_kick": -2.6}], "the_slowest_flight_that_left": {"about": "In r²SCAN, after the kick of 3.445 eV. The rise, the kinetic energy and the pull are along the normal, for the centre of mass of the kicked atoms with any ligands that hung on them, less any that have broken away. Their moment is that within the PAW spheres, which hold only part of it.", "columns": ["fs", "rise_Å", "kinetic_energy_eV", "the_cell's_potential_energy_eV", "pull_back_eV_per_Å", "moment_μB"], "rows": [[23.68, 0.51, 2.95, 0.39, 1.57, 0.0], [51.5, 1.04, 2.08, 1.07, 1.69, 0.0], [83.3, 1.53, 1.23, 1.69, 1.78, 0.0], [131.0, 2.02, 0.36, 2.11, 1.79, 0.0], [270.11, 2.5, 0.13, 2.52, -0.09, 0.08], [373.45, 3.01, 2.58, -0.32, 0.09], [532.43, 3.5, 0.08, 2.74, -0.29], [774.89, 4.01, 0.07, 2.43, -0.95, 0.08], [890.15, 4.51, 0.12, 2.39, 0.09]], "hardest_pull_eV_per_Å": 1.82, "at_a_rise_of_Å": 2.04, "as_Si₂Cl₅_comes_clear": {"angle_from_the_normal_deg": 14, "kinetic_energy_of_its_sideways_motion_eV": 0.01, "kinetic_energy_of_its_rotation_and_vibration_eV": 0.23, "kinetic_energy_of_the_slab_eV": 0.26, "largest_move_of_an_atom_of_the_slab_Å": 1.47}}, "tests_of_the_method": {"The frozen removal energy in r²SCAN on a Γ-centred 3×3 mesh": {"eV": 2.68, "difference_eV": 0.0, "difference_%": 0.0}}, "structure": {"about": "In Å, with atoms counted from 0.", "cell": [[10.872, 0.0, 0.0], [0.0, 10.872, 0.0], [0.0, 0.0, 28.7]], "symbols": ["Si", "Si", "Si", "Si", "Si", "Si", "Si", "Si", "Si", "Si", "Si", "Si", "Si", "Si", "Si", "Si", "H", "H", "H", "H", "H", "H", "H", "H", "H", "H", "H", "H", "H", "H", "H", "H", "Si", "Si", "Si", "Si", "Si", "Si", "Si", "Si", "Si", "Si", "Si", "Si", "Si", "Si", "Si", "Si", "Si", "Si", "Si", "Si", "Si", "Si", "Si", "Si", "Si", "Si", "Si", "Si", "Si", "Si", "Si", "Si", "Si", "Si", "Si", "Si", "Si", "Si", "Si", "Si", "Cl", "Cl", "Cl", "Cl", "Cl", "Cl", "Cl", "Cl", "Cl", "Cl", "Cl", "Cl", "Cl", "Cl", "Cl", "Cl"], "positions": [[5.436, 5.436, 2.928], [8.154, 8.154, 2.928], [5.436, 0.0, 2.928], [8.154, 2.718, 2.928], [0.0, 5.436, 2.928], [2.718, 8.154, 2.928], [0.0, 0.0, 2.928], [2.718, 2.718, 2.928], [9.513, 6.795, 4.287], [1.359, 9.513, 4.287], [9.513, 1.359, 4.287], [1.359, 4.077, 4.287], [4.077, 6.795, 4.287], [6.795, 9.513, 4.287], [4.077, 1.359, 4.287], [6.795, 4.077, 4.287], [4.622, 4.638, 2.007], [6.25, 6.233, 2.007], [7.356, 7.339, 2.007], [8.951, 8.968, 2.007], [4.644, 10.056, 2.0], [6.227, 0.815, 2.0], [7.338, 1.927, 2.0], [8.969, 3.509, 2.0], [0.791, 6.251, 2.0], [10.08, 4.62, 2.0], [3.533, 8.945, 2.0], [1.903, 7.362, 2.0], [0.814, 0.798, 2.007], [10.057, 10.074, 2.007], [1.92, 1.904, 2.007], [3.515, 3.532, 2.007], [8.167, 5.422, 5.667], [0.023, 8.121, 5.653], [8.154, 0.011, 5.691], [10.83, 2.761, 5.598], [1.318, 6.771, 7.115], [4.09, 9.499, 6.924], [1.306, 1.413, 6.897], [4.109, 4.044, 6.994], [-0.012, 5.363, 8.549], [2.764, 8.177, 8.346], [0.039, 0.021, 8.285], [2.698, 2.68, 8.286], [4.133, 6.793, 9.634], [6.797, 9.457, 9.633], [3.562, 0.855, 9.465], [7.237, 4.643, 9.602], [2.824, 5.454, 11.028], [5.76, 7.831, 10.945], [0.815, 1.909, 13.483], [2.221, 0.525, 14.811], [13.576, 0.014, 5.624], [5.468, 2.694, 5.653], [13.578, -5.436, 5.692], [16.295, -2.706, 5.568], [6.818, 1.399, 7.114], [9.534, 4.055, 7.074], [6.758, -4.039, 6.906], [9.547, -1.391, 6.994], [5.412, -0.046, 8.345], [8.227, 2.73, 8.549], [5.472, -5.425, 8.279], [8.144, -2.754, 8.28], [9.641, 1.253, 9.822], [12.337, 3.95, 9.822], [8.946, -4.519, 9.603], [12.734, -0.844, 9.466], [8.137, -0.107, 11.027], [11.04, 2.551, 11.233], [7.436, -4.718, 11.428], [7.708, -4.994, 13.787], [6.466, -3.759, 14.815], [12.182, -1.049, 11.441], [1.887, -1.473, 14.647], [7.24, -6.889, 14.367], [7.009, 1.226, 12.101], [1.492, 6.584, 12.098], [4.21, 0.904, 14.653], [8.954, -1.466, 12.34], [4.18, 4.636, 12.345], [4.809, 8.786, 12.505], [3.771, 1.407, 11.44], [9.65, 3.938, 11.938], [1.354, 3.735, 14.26], [9.865, 1.347, 14.255], [1.654, 1.072, 16.693], [9.6, -4.52, 14.369]], "held_atoms": [0, 1, 2, 3, 4, 5, 6, 7, 8, 9, 10, 11, 12, 13, 14, 15, 16, 17, 18, 19, 20, 21, 22, 23, 24, 25, 26, 27, 28, 29, 30, 31], "kicked_atoms": [51, 74, 78, 86], "direction_of_the_kick": [0, 0, 1], "moves_of_over_0.2_Å_by_the_end_of_the_trial_at_3.445_eV": {"Si 50": [0.21, -0.28, 3.9], "Si 51": [-2.35, 2.28, 4.52], "Si 64": [-0.07, 0.0, -0.21], "Si 65": [0.01, 0.07, -0.2], "Si 69": [0.17, -0.17, -0.44], "Si 70": [0.14, -0.14, -0.02], "Si 71": [0.28, -0.26, -0.02], "Cl 72": [0.44, -0.39, 0.27], "Cl 73": [0.26, -0.14, 0.11], "Cl 74": [-2.83, 2.73, 5.73], "Cl 75": [0.27, -0.3, -0.11], "Cl 76": [0.14, 0.27, -0.13], "Cl 77": [-0.26, -0.14, -0.12], "Cl 78": [-2.76, 2.65, 5.73], "Cl 79": [0.11, 0.28, 0.12], "Cl 80": [-0.27, -0.11, 0.11], "Cl 81": [0.33, -0.35, 0.29], "Cl 82": [0.14, -0.28, 0.11], "Cl 83": [0.92, -0.93, 0.67], "Cl 84": [0.94, -0.94, 1.86], "Cl 85": [0.83, -0.94, 1.84], "Cl 86": [-3.22, 3.22, 2.6], "Cl 87": [0.32, -0.28, -0.13]}}, "run_times": ["r²SCAN relaxation in VASP (88 atoms): 385 s on 32 vCPUs (AMD EPYC).", "single point in VASP (r²SCAN), 7 runs (81 to 88 atoms): 141 to 517 s each on 32 vCPUs (AMD EPYC, Intel Xeon).", "single points of a free atom or molecule in VASP, in several spin states (r²SCAN), 4 runs (4 to 7 atoms): 62 to 77 s each on 16 vCPUs (AMD EPYC, Intel Xeon).", "a leg of a r²SCAN trajectory in VASP, 17 runs (88 atoms): 673 to 5,855 s each on 32 vCPUs (AMD EPYC, Intel Xeon).", "single points in VASP (r²SCAN, r²SCAN+rVV10, PBEsol, RPBE), 2 runs (84 to 88 atoms): 177 to 360 s each on 32 vCPUs (AMD EPYC).", "single points of a free atom or molecule in VASP, in several spin states (r²SCAN, r²SCAN+rVV10, PBEsol, RPBE) (4 atoms): 83 s on 16 vCPUs (AMD EPYC).", "r²SCAN single point in VASP, with Bader's charges by critic2 (88 atoms): 115 s on 32 vCPUs (AMD EPYC).", "single points in VASP (r²SCAN, HSE06), 2 runs (84 to 88 atoms): 1,157 to 3,081 s each on 32 vCPUs (AMD EPYC, Intel Xeon).", "single points of a free atom or molecule in VASP, in several spin states (r²SCAN, HSE06) (4 atoms): 74 s on 16 vCPUs (AMD EPYC)."]}